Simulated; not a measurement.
{"property": "core-level binding energies and their shifts (XPS)", "surface": "Ir(111), with a quarter layer of O in fcc hollows (2×2)", "species": "BH3 (borane), after a reaction on the surface. It is split into B (bonded to the surface's Ir and O), 2 × H (bonded to the surface's Ir) and OH (with O from the slab, with no bond to the surface). Within the adsorbate 3 B–H bonds opened. Within the slab 3 Ir–O bonds opened.", "structure_from": "r²SCAN+rVV10 in our DFT code relaxed it, after a search with a learned potential. That search was for the whole adsorbate and met this product on the way, so other products may lie lower, and the barrier to it wasn't calculated. In that functional it lies at -4.79 eV from the clean slab and the free adsorbate.", "series": ["Core levels of the products of the adsorption of compounds of B on Ir(111), with a quarter layer of O in fcc hollows (2×2), changing the ligands", "Core levels of the products of the adsorption of the compounds MH3 on Ir(111), with a quarter layer of O in fcc hollows (2×2), changing the central atom M"], "slab": "The slab was cut from the bulk crystal, with 4 atomic layers. The lowest 2 are held at the bulk's places. Here its cell has 64 Ir, 4 O, B and 3 H in all, on 1.02 nm², which makes 0.98 of the added species per nm².", "definition": "A binding energy is the energy that takes one electron out of that atom's core shell, with the other electrons relaxed and the nuclei held, as in the main line of an X-ray photoelectron spectrum (XPS). It counts from the Fermi level. For a shift from a gas, the clean face's work function is added. A shift is this line less the other, so that a positive one is a higher binding energy. Its initial-state part is the change in the depth of the shell's Kohn–Sham level without a hole, and its final-state part is the rest, which is negative where the hole is better screened. Satellites, multiplets and vibrations are left out.", "method": "Plane-wave PAW DFT in VASP 6.6.1, in r²SCAN, RPBE and PBEsol, all on that one structure, with a cutoff of 450 eV, real-space projectors, Gaussian smearing of 0.15 eV, a shifted 3×3 mesh, and the Coulomb kernel cut off across the vacuum. The PAW files are Ir, O, B and H. Each energy is the difference of two self-consistent total energies, with and without the hole (ΔSCF). The hole is spherical and has no spin, and the rest of the core is frozen. The runs have no spin. The electron goes to the Fermi level. Our own classical correction, for a charge and its mirror image with the calculated dipole, takes out the repulsion of the hole's periodic images. Charges are Bader's, from critic2, and count the hole's own. They're only a rough guide to a shift, since a hole makes its atom's basin swell, and the border between two atoms of one element moves easily. So a species' gain of Bader electrons overstates what the hole draws from the slab, most of all where its atom is bonded to the surface. A bond here is a distance within about 0.4 Å of the sum of two covalent radii.", "scale": "The calculation gives only differences, so each functional is made to match one measured line of each element, which no shift depends on: B 1s at 199.98 eV in BCl3 gas (as given by Beach, 1985); Ir 4f7/2 at 60.8 eV from the Fermi level in iridium (as given by the X-Ray Data Booklet); O 1s at 539.9 eV in H2O gas (as given by Ozaki et al., 2016).", "known_errors": "Our lab check was on faces of metals, clean and with atoms or small molecules. r²SCAN missed 19 measured shifts of the substrate's own top atoms by 0.07 eV on average, or 20% of their mean size (RPBE by 0.06 eV and PBEsol by 0.06 eV), and by 0.1 at most, and had the right sign in 15 of the 15 of 0.2 eV or more. It missed 34 binding energies by 0.20 eV on average, or 0.05% (RPBE by 0.26 eV and PBEsol by 0.27 eV), and by 0.7 at most. In a change of those from one species or surface to another it missed by 0.29 eV, or 23% of the changes' mean size. That met our own marks. It had no case like this one, with such a species on this sort of substrate, so these values' errors may be larger. On the molecules by which we chose the PAW files, r²SCAN's shifts differed on average from those of all-electron PySCF, whose whole core relaxes, by 0.10 eV for B (3%; 5 molecules; 0.12 eV in the final-state part alone) and 0.03 eV for O (2%; 8 molecules; 0.05 eV in the final-state part alone). No all-electron calculation has tested the frozen core of Ir. In tests on Al, Cu or Ru, a line moved by 0.02 eV on average and 0.07 at most with the holes twice as far apart, at the same coverage (6 holes, in PBEsol); by 0.01 eV on average and 0.02 at most with a finer k-mesh (6 holes, in PBEsol); by 0.04 eV on average and 0.14 at most with a cutoff of 600 eV and exact projectors (6 holes, in r²SCAN). At the top of a tall species the holes' distance moved one by 0.11 eV. No thicker slab of a metal was tested. No shift of a surface species from a free molecule was checked against measurements, and such a one also has the error of the face's vacuum level. The lines are for this coverage, and include the field of the species in the other cells. In three PBEsol tests outside metals, a quarter of the coverage moved a line by 0.14 to 0.37 eV, or 14 to 27% of the species' change to the vacuum level. A line also depends on its structure: bonds 0.02 Å shorter moved one molecule's Hf 4f by 0.22 eV.", "substrate": {"about": "Its own lines are of a hole in a supercell of 64 atoms of the bulk crystal, at the slab's calculated lattice. The scales' crystals have lattices of their own, so even a pure metal's line can differ a little from the one that sets its scale.", "binding_energy_eV": {"Ir 4f7/2": {"r²SCAN": 60.81, "RPBE": 60.81, "PBEsol": 60.81}}, "clean_face's_work_function_eV": {"r²SCAN": 5.71, "RPBE": 5.47, "PBEsol": 5.73}, "work_function_with_the_species_in_r²SCAN_eV": 5.41}, "lines": [{"line": "B 1s", "atom": "B1", "which_is": "B, bonded to O and 3 Ir of the surface", "atoms_like_it_with_itself": 1, "bond_lengths_ang": {"surface O": [1.35], "surface Ir": [2.1, 2.17, 2.17]}, "height_over_the_clean_face's_outermost_heavy_atom_ang": 0.3, "binding_energy_eV": {"r²SCAN": 189.79, "RPBE": 190.07, "PBEsol": 190.03}, "shifts": [{"from": "free BH3's B bonded to 3 H", "eV": {"r²SCAN": -2.34, "RPBE": -2.68, "PBEsol": -2.42}, "initial-state_part_in_r²SCAN_eV": 2.48, "final-state_part_in_r²SCAN_eV": -4.82}], "in_r²SCAN": {"bader_charge_without_and_with_the_hole_e": [1.23, 0.42], "species'_gain_of_bader_electrons_with_the_hole": 1.81, "correction_for_the_hole's_images_already_included_eV": 0.0}}, {"line": "Ir 4f7/2", "atom": "Ir2", "which_is": "surface Ir bonded to H and 9 Ir, and to B of the species", "atoms_like_it_with_itself": 2, "bond_lengths_ang": {"H": [1.58], "Ir": "2.71 to 2.80", "species B": [2.1]}, "height_over_the_clean_face's_outermost_heavy_atom_ang": -1.1, "binding_energy_eV": {"r²SCAN": 60.68, "RPBE": 60.67, "PBEsol": 60.63}, "shifts": [{"from": "the substrate's own line", "eV": {"r²SCAN": -0.13, "RPBE": -0.14, "PBEsol": -0.18}, "initial-state_part_in_r²SCAN_eV": -0.44, "final-state_part_in_r²SCAN_eV": 0.31}], "in_r²SCAN": {"bader_charge_without_and_with_the_hole_e": [-0.17, -0.33], "range_of_the_like_atoms'_initial-state_shifts_from_this_one_eV": [0.0, 0.2], "correction_for_the_hole's_images_already_included_eV": 0.0}}, {"line": "O 1s", "atom": "O3", "which_is": "surface O bonded to H, and to B of the species", "atoms_like_it_with_itself": 1, "bond_lengths_ang": {"H": [0.96], "species B": [1.35]}, "height_over_the_clean_face's_outermost_heavy_atom_ang": 1.6, "binding_energy_eV": {"r²SCAN": 531.89, "RPBE": 531.92, "PBEsol": 531.93}, "in_r²SCAN": {"bader_charge_without_and_with_the_hole_e": [-1.47, -0.91], "correction_for_the_hole's_images_already_included_eV": -0.07}}, {"line": "Ir 4f7/2", "atom": "Ir4", "which_is": "surface Ir bonded to 9 Ir, and to B of the species", "atoms_like_it_with_itself": 1, "bond_lengths_ang": {"Ir": "2.63 to 2.77", "species B": [2.17]}, "height_over_the_clean_face's_outermost_heavy_atom_ang": -1.2, "binding_energy_eV": {"r²SCAN": 60.46, "RPBE": 60.46, "PBEsol": 60.46}, "shifts": [{"from": "the substrate's own line", "eV": {"r²SCAN": -0.35, "RPBE": -0.35, "PBEsol": -0.35}, "initial-state_part_in_r²SCAN_eV": -0.43, "final-state_part_in_r²SCAN_eV": 0.08}], "in_r²SCAN": {"bader_charge_without_and_with_the_hole_e": [-0.14, -0.29], "correction_for_the_hole's_images_already_included_eV": 0.0}}], "agreement_of_the_functionals": {"shifts_whose_sign_they_agree_on": 3, "shifts_whose_sign_they_disagree_on": 0, "their_mean_span": "0.13 eV, or 14% of the shifts' mean size"}, "clean_face's_top_atoms'_binding_energies_in_r²SCAN_eV": ["O bonded to 3 Ir, 0.0 Å deep: 530.22", "Ir bonded to O and 9 Ir, 1.2 Å deep: 60.71", "Ir bonded to 9 Ir, 1.3 Å deep: 60.08", "Ir bonded to 12 Ir, 3.4 Å deep: 60.88"], "structure": {"about": "In Å, with z along the outward normal. The atoms with lines are numbered, and the rest of the species and the slab's nearest atoms follow.", "cell_ang": [[10.844, 0.0, 0.0], [-5.422, 9.391, 0.0], [0.0, 0.0, 20.0]], "atoms": ["B1 0.00 0.00 0.00", "Ir2 -0.06 1.57 -1.39", "O3 0.16 -0.07 1.34", "Ir4 1.33 -0.81 -1.50", "H 0.19 -0.95 1.70", "H -0.11 2.01 0.13", "Ir -1.44 -0.83 -1.39", "H -1.94 -1.02 0.10", "Ir 2.61 -3.12 -1.54", "Ir 3.96 -0.77 -1.47", "Ir 2.66 0.00 -3.70", "Ir 1.29 -2.36 -3.73", "Ir 2.68 1.53 -1.48", "Ir 1.25 3.94 -1.47", "Ir -0.06 -0.02 -3.70", "Ir -1.38 3.95 -1.47", "Ir -0.06 -3.18 -1.55", "Ir -2.82 1.54 -1.48", "Ir -1.41 2.32 -3.71", "Ir 1.29 2.32 -3.70", "O 2.65 3.14 -0.23", "O -2.78 3.15 -0.22"]}, "run_times": ["the ground state of a slab in VASP, in PBEsol and then RPBE and then r²SCAN (72 atoms): 1,878 s on 16 vCPUs (Intel Xeon).", "a core hole of a slab in VASP, in PBEsol and then RPBE and then r²SCAN, 4 runs (72 atoms): 1,574 to 2,666 s each on 16 vCPUs (AMD EPYC)."]}